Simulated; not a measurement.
{"formula": "PbCu2O2", "space_group": "C2/c", "property": "effective masses", "method": {"name": "r²SCAN without spin–orbit coupling or phonons, as the bare bands' conductivity masses, averaged over each edge's carriers at 300 K", "program": "The DFT code and BoltzTraP2 26.3.1"}, "notes": ["A carrier's mass is the harmonic mean over directions.", "The distance to the next band is the least at one k-point, among the states within 0.1 eV of the edge.", "Spin–orbit coupling on its heavy atoms can change the masses markedly.", "Coordinates of k are in the reciprocal axes of the conventional cell.", "The remaining notes are on the crystal's structure and ground state.", "r²SCAN binds monovalent Cu in oxides too weakly against divalent Cu and the metal, by about 0.1 eV for each Cu atom in our test against measurement. So it makes Cu₂O unstable against CuO and Cu, though the real one is stable.", "r²SCAN puts Cu's and Ag's filled d levels too high, so such a compound's gap is typically 0.8 to 1.5 eV too narrow, and can close.", "With spin–orbit coupling a gap in r²SCAN is usually too narrow, so it needn't be nearer the real one than the gap without."], "caution": "Some of these results are doubtful; see the notes after them.", "structure": {"cell": {"a": 8.125, "b": 8.349, "c": 6.013, "beta": 132.51}, "sites": [["Pb", "4e", 0, 0.3769, 0.25], ["Cu", "4a", 0, 0, 0], ["Cu", "4c", 0.25, 0.25, 0], ["O", "8f", 0.1709, 0.1803, 0.2074]], "relaxed_in": "r²SCAN", "starting_structure": "a measured one from the Crystallography Open Database"}, "values": {"electron_mass_mₑ": 0.43, "electron_masses_by_direction_mₑ": {"at 3° from c": 0.33, "along b": 0.45, "at 3° from the normal to the bc plane": 0.59}, "electron_density_of_states_mass_mₑ": 0.44, "effective_density_of_conduction_states_at_300_K_per_cm3": 7.2e+18, "conduction_bottom_at": "zone-boundary point k = (0, 1, 0)", "distance_to_the_next_conduction_band_eV": 0.89, "hole_mass_mₑ": 2.3, "hole_masses_by_direction_mₑ": {"at 8° from the normal to the ab plane": 1.2, "at 8° from a": 3.3, "along b": 5.1}, "hole_density_of_states_mass_mₑ": 8.0, "effective_density_of_valence_states_at_300_K_per_cm3": 5.6e+20, "valence_top_at": "zone-boundary point k = (0.5, 0.5, −0.5)", "distance_to_the_next_valence_band_eV": 0.2}, "ground_state": {"method": "r²SCAN", "program": "dft", "energy_above_hull_meV_per_atom": 15, "magnetic_order": "none"}, "notes_on_the_results": {"notes": ["HSE06 puts the valence top at zone-boundary point k = (0.5, 0.5, 0), so the holes' masses may differ from these.", "The gap of these bands, 0.85 eV, is well under HSE06's with spin–orbit coupling, 1.47, so their edges may be other states than the real ones, or have other shapes."], "on_the_method": {"known_error": "These bands' gap is far from HSE06's, which our tests don't cover, and a light band's mass can then be off by a factor of two or more."}}, "run_times": {"this_property": ["r²SCAN single point with band energies (10 atoms, 144 k-points, bands at 100 k-points): 17 s on 4 vCPUs (AMD EPYC).", "r²SCAN single point with band energies, 4 runs (10 atoms, 144 k-points): from 8 s to 14 s (both of those: bands at 320 k-points) on 16 vCPUs (AMD EPYC), summing to 48 s.", "BoltzTraP2, band interpolation and Boltzmann transport (10 atoms, 4 bands, 610 irreducible k-points): 11 s on 4 vCPUs (AMD EPYC).", "Together these used 15 vCPU-minutes."]}}